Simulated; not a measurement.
{"property": "XPS core-level shifts at a defect", "host": "wurtzite BeO", "formula": "BeO", "space_group": "P6_3mc", "defect": "B on a site of Be next to a vacancy of Be", "symbol": "B_Be–v_Be(-1)", "charge": -1, "series": ["Core-level shifts of B in wurtzite BeO", "Core-level shifts of the host's atoms around a guest on a site of Be next to a vacancy of Be in wurtzite BeO"], "method": "Every value is calculated by DFT, and not measured, in the plane-wave PAW program VASP 6.6.1. The cell has 224 sites, on a lattice from r²SCAN in our DFT code, with one mean-value k-point, a cutoff of 410 eV and the PAW files B_GW, Be_GW and O. The start is the lowest state of this charge in an earlier search of many sites, shapes and spins, in r²SCAN and HSE06. Its relaxation is in the meta-GGA r²SCAN, as a closed shell. That state's bonds, charges and core levels are used to choose at most three atoms, within 5.5 Å of the defect. On that structure, r²SCAN, the screened hybrid HSE06 and the GGA PBEsol give each one's binding energy as the difference of two total energies (ΔSCF), without and with a whole core hole. Its electron leaves the cell, the valence electrons relax, and the atoms and the other core electrons are held. The hole has no spin, and there is no spin–orbit coupling. Such an energy holds a constant of the PAW file, so only its shift is given, from a reference in the same supercell. Our own code aligns each cell with the perfect one by its far atoms' core levels, and takes out the potential of a charged defect's images, as Kumagai and Oba's point charges (Phys. Rev. B 89, 195205) in the crystal's calculated static permittivity. Bader charges are from critic2, with the smooth valence density summed in the whole density's basins, so they can differ from all-electron ones. The warm-ups start from neutral atoms' density, which in a charged cell draws a harmless warning from VASP's mixer (BRMIX).", "definitions": "A positive shift is to a higher binding energy. It's that between two peaks of one sample, with one Fermi level, in the limit of few defects. A defect that moves the Fermi level also moves all the peaks together, which isn't counted. A charged defect's own potential is counted, with no screening by free carriers or by a nearby defect of the other sign. The initial-state part is from the Kohn–Sham core level in the ground state, and the screening part is the rest, which is negative where the electrons screen the hole better than at the reference. The final state is the one that an SCF with a closed shell reached, and there are no satellites, widths or intensities. Few atoms lie beside a dilute defect, so a shift doesn't show that its peak could be seen. A small v is a vacancy.", "lab_check": "This method missed its lab check, whose mark was a mean miss of 25%. On 36 shifts of a host's atom with one or two known bonds changed, r²SCAN's mean miss was 0.63 eV, or 56% of the measured shifts' mean size (59% in HSE06 and 52% in PBEsol). Of the 34 that were measured at 0.3 eV or more, it gave 33 the right sign and 1 almost no shift, but it gave the smaller shift of Si–H in silicon the wrong sign. All are lines of O, C, Si, Ge or As, so no metal's line was checked, and none was measured at a lone defect in a bulk crystal. They are of the same bond at a surface, at an interface or in a film, where its strain, screening and charge differ. Our shift was too large in 13 of the 14 where our defect was charged (mostly O–H), and too small in 15 of the 22 where it was neutral. On 6 shifts between two forms of a guest, mostly in heavily doped or implanted samples, r²SCAN's mean miss was 2.55 eV (89%), with every sign right. Most of that miss is from two shifts in SiO₂ between forms of opposite charge, which it made about 2.5 times too large.", "known_error": "In our tests in r²SCAN, a cell about twice as large moved 35 shifts at 16 charged defects by a mean 0.02 eV (1.5% of their mean size) and at most 0.08, and 12 shifts at 6 neutral ones by a mean 0.04 eV (6%) and at most 0.15, at a deep defect in silicon. A cutoff of 600 eV with harder PAW files for the light elements moved 20 shifts by a mean 0.01 eV (0.7%). Like atoms' core levels in the perfect cells differ by up to 0.04 eV, and mostly by under 0.01, so a shift of under 0.1 eV means little. Searching 61 defects again, with three times the random moves, found a lower state at 7 of their 183 stable charges (4%).", "notes": ["In our test on one pair of gas molecules, the frozen core of this PAW file for B made the B 1s shift 7% larger than all-electron ΔSCF's in PySCF."], "lines": [{"line": "B 1s", "atom": "B1", "which": "the defect's own B", "neighbours_in_r²SCAN": "4 O at 1.42 to 1.55 Å", "Bader_charge_in_r²SCAN_e": 2.37, "against": "the line of B_Be(+1) in the same crystal", "shift_eV": {"r²SCAN": -1.5, "HSE06": -1.5, "PBEsol": -1.49}, "agreement_between_methods": "The three methods agree on the sign. They span 0.01 eV, or 1% of their mean size.", "parts_in_r²SCAN_eV": {"initial_state": -1.53, "screening": 0.03}, "alignment_and_images_included_in_r²SCAN_eV": -1.04, "reference_sites_in_r²SCAN": [{"neighbours": "4 O at 1.51 Å", "Bader_charge_e": 2.37}]}, {"line": "O 1s", "atom": "O2", "which": "the O whose bonds the defect changes most, or one of several such, which is on or near a site of its own, 1.4 Å from the nearest part of the defect", "neighbours_in_r²SCAN": "1 B at 1.42 Å and 2 Be at 1.62 Å", "Bader_charge_in_r²SCAN_e": -1.66, "against": "the line of O in the perfect crystal", "shift_eV": {"r²SCAN": -0.67, "HSE06": -0.7, "PBEsol": -0.68}, "agreement_between_methods": "The three methods agree on the sign. They span 0.03 eV, or 4% of their mean size.", "parts_in_r²SCAN_eV": {"initial_state": -0.82, "screening": 0.15}, "alignment_and_images_included_in_r²SCAN_eV": -0.53, "reference_sites_in_r²SCAN": [{"neighbours": "4 Be at 1.64 to 1.65 Å", "Bader_charge_e": -1.72}]}, {"line": "O 1s", "atom": "O6", "which": "of the O at and around the defect, the one with the largest initial-state shift, which is on or near a site of its own, 1.8 Å from the nearest part of the defect", "neighbours_in_r²SCAN": "3 Be at 1.53 to 1.55 Å", "Bader_charge_in_r²SCAN_e": -1.68, "against": "the line of O in the perfect crystal", "shift_eV": {"r²SCAN": -2.19, "HSE06": -2.22, "PBEsol": -2.15}, "agreement_between_methods": "The three methods agree on the sign. They span 0.07 eV, or 3% of their mean size.", "parts_in_r²SCAN_eV": {"initial_state": -2.3, "screening": 0.11}, "alignment_and_images_included_in_r²SCAN_eV": -0.52, "reference_sites_in_r²SCAN": [{"neighbours": "4 Be at 1.64 to 1.65 Å", "Bader_charge_e": -1.72}]}], "structure_in_r²SCAN": {"shape": "One B lies on a 4-fold site of Be, with 4 O at 1.42 to 1.55 Å. A 4-fold site of Be is empty, 2.66 Å from the B.", "largest_force_eV_per_Å": 0.02, "nearest_and_most_shifted_atoms": {"columns": "atom, x, y and z (Å from the defect's middle), Bader charge (e), and initial-state shift (eV; B 1s, Be 1s and O 1s) from its own site in the perfect crystal, or for one of the defect's own atoms from its reference", "rows": ["B1 0.681 -0.393 -1.072 +2.37 -1.53", "O2 0.805 -0.465 0.338 -1.66 -0.82", "O3 -0.553 0.320 -1.597 -1.69 +0.27", "O4 1.922 0.338 -1.642 -1.69 +0.48", "O5 0.669 -1.833 -1.642 -1.69 +0.47", "O6 -2.167 -0.472 0.494 -1.68 -2.30", "O7 -0.675 2.114 0.493 -1.68 -2.30", "O8 -0.680 0.392 2.890 -1.69 -2.29", "Be9 1.978 0.393 1.043 +1.72 -0.53", "Be10 0.649 -1.911 1.043 +1.72 -0.53", "Be11 -0.662 1.965 -1.032 +1.72 -0.80", "Be12 -2.033 -0.410 -1.032 +1.72 -0.80", "Be13 -0.684 1.904 3.224 +1.72 -1.10", "Be14 -1.992 -0.360 3.225 +1.72 -1.10", "Be15 0.621 -0.359 3.239 +1.72 -1.10", "Be16 -3.330 0.376 1.065 +1.72 -1.12", "Be17 -1.991 2.695 1.065 +1.72 -1.12"]}, "references": {"B_Be(+1)": "One B lies on a 4-fold site of Be, with 4 O at 1.51 Å."}, "primitive_cell_Å": ["2.6907 0.0000 0.0000", "-1.3454 2.3303 0.0000", "0.0000 0.0000 4.3706"], "supercell_matrix": [[-3, -5, 1], [-5, -3, -1], [4, 1, -2]], "nearest_image_Å": 12.5}, "run_times": ["r²SCAN relaxation in VASP, with core levels and a triplet's single point, 2 runs (223 to 224 atoms): 412 to 834 s each on 16 vCPUs (AMD EPYC, Intel Xeon).", "r²SCAN relaxation of the perfect cell in VASP, with core levels (224 atoms): 248 s on 16 vCPUs (AMD EPYC).", "r²SCAN single point in VASP, and its Bader charges in critic2, 3 runs (223 to 224 atoms): 227 to 473 s each on 16 vCPUs (AMD EPYC, Intel Xeon).", "r²SCAN single points without a core hole and with each, in VASP, from a semilocal warm-up, 3 runs (223 to 224 atoms): 407 to 804 s each on 16 vCPUs (AMD EPYC, Intel Xeon).", "HSE06 single point without a core hole, in VASP, from a semilocal warm-up, 3 runs (223 to 224 atoms): 749 to 1,044 s each on 16 vCPUs (AMD EPYC, Intel Xeon).", "HSE06 single point with a core hole, in VASP, from a semilocal warm-up, 5 runs (223 to 224 atoms): 585 to 913 s each on 16 vCPUs (AMD EPYC, Intel Xeon).", "PBEsol single points without a core hole and with each, in VASP, from a semilocal warm-up, 3 runs (223 to 224 atoms): 247 to 518 s each on 16 vCPUs (AMD EPYC, Intel Xeon).", "PBEsol single point without a core hole, in VASP, from a semilocal warm-up (224 atoms): 63 s on 16 vCPUs (AMD EPYC)."]}